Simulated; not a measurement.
{"formula": "Sr2Ag2BiP", "space_group": "P3m1", "property": "band gap", "method": {"name": "HSE06, without phonons or spin–orbit coupling, but for the values that name the coupling", "program": "dft", "known_error": "In our tests HSE06 closed several narrow gaps, of up to 0.3 eV, and an optical one of 0.75 eV. A zero can also be false where the real crystal has a lower symmetry."}, "caution": "The crystal's structure or ground state is in some doubt; see the notes after the results.", "values": {"band_gap_eV": 0.0, "band_gap_with_spin_orbit_eV": 0.0}, "structure": {"cell": {"a": 4.664, "c": 8.392}, "sites": [["Sr", "1a", 0, 0, 0], ["Sr", "1a", 0, 0, 0.4697], ["Ag", "1b", "1/3", "2/3", 0.2325], ["Ag", "1c", "2/3", "1/3", 0.719], ["Bi", "1b", "1/3", "2/3", 0.7443], ["P", "1c", "2/3", "1/3", 0.2392]], "relaxed_in": "r²SCAN+rVV10", "starting_structure": "a calculated one from the Open Quantum Materials Database"}, "ground_state": {"method": "r²SCAN+rVV10", "program": "dft", "energy_above_hull_meV_per_atom": 68, "band_gap_eV": 0.0, "band_gap_with_spin_orbit_eV": 0.0, "magnetic_order": "none"}, "notes_on_the_results": {"notes": ["The bands touch, cross or nearly do, so any gap is under 0.05 eV.", "The band edges aren't followed once the gap has closed, so how far the bands overlap or have crossed is unknown.", "When HSE06 is made self-consistent with spin–orbit coupling, any gap is still under 0.05 eV.", "The remaining notes are on the crystal's structure and ground state.", "The ground state's bands, in r²SCAN+rVV10, touch or overlap only slightly, and that functional can close a real gap."]}, "run_times": {"this_property": ["HSE06 single point with band energies (6 atoms, 144 k-points, bands at 3 k-points): 42 s on 16 vCPUs (Intel Xeon).", "HSE06+SOC single point with band energies (6 atoms, 144 k-points, bands at 1 k-point): 2.9 min on 16 vCPUs (Intel Xeon).", "Together these used 58 vCPU-minutes."]}}